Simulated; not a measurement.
{"guest": "Ge", "face": "Al₃Ti(110)", "about": "Ge in place of Al, from the face inwards. That bears on whether it gathers at the face of a growing film of Al3Ti, or is buried in it. The face was cut from the crystal with a = 3.83, c = 8.61 Å, with Al outermost.", "method": "Plane-wave PAW DFT in VASP 6.6.1, with its usual datasets at 450 eV. rev-vdW-DF2 made the structures, from the proposals of the learned potential PET-MAD. RPBE, BEEF-vdW and r²SCAN+rVV10 are single points on those, with all lengths scaled to each one's own lattice. The face is an ideal one, in a small cell with no other defect, and energies are electronic unless they say otherwise. The slab is Al42Ti12, 10.8 Å thick with its lowest 18 atoms held, in a cell of 0.70 nm² by 24.3 Å. Its k-mesh is 3×3 for structures and 4×4 shifted for energies, which are extrapolated from a Gaussian smearing of 0.2 eV, and have a dipole correction. The slab's runs have no spin, and each state was tested for a magnet from one start in rev-vdW-DF2. Against rev-vdW-DF2's, lengths are +1.0% in RPBE, +0.1% in BEEF-vdW, -0.4% in r²SCAN+rVV10. The guest is counted from solid Ge, and the atom that it replaces from solid Al, which needn't be in equilibrium with this compound.", "search": "One Al atom was replaced in each of 4 of its planes, which belong to 2 unlike sublattices. Energies are compared within each. At each site, PET-MAD relaxed 32 starts up to 1.5 Å off the site, and DFT the lowest one or two that stayed within 2.4 Å of it and left the other atoms on theirs. Any structure in which whole planes of the film had slid was set aside, even if lower, since these values are for the unfaulted film. The guest may be lower between the atoms, on top of the face, or where a neighbour has filled the site, none of which is sought here, and nor is any barrier.", "known_errors": ["Our check against measurements, mostly quoted ones, had only lone atoms in pure metals, with no halogen and only two on a lattice site. It added the interstitials' zero-point energies. For the deepest H's energy against the enthalpy of solution in the bulk, in 14 cases (H), rev-vdW-DF2 was off by a mean 0.11 eV (24% of their mean size), and by 21% in the changes between them, which met our mark. The first figure is 42% in RPBE, 52% in BEEF-vdW and 23% in r²SCAN+rVV10. For the face's state against the deepest, beside the enthalpy of segregation, in 15 cases (C, S, Si and H), rev-vdW-DF2 was off by a mean 0.29 eV (23% of their mean size), and by 56% in the changes between them, which missed our mark. The first figure is 25% in RPBE, 25% in BEEF-vdW and 30% in r²SCAN+rVV10. Those on a lattice site were off by 0.70 eV (50%) and 0.75 eV (79%), against measurements that we had marked beforehand as weak.", "In random samples, the differences between a case's states and tops moved by a mean 0.01 eV (1% of their mean size) and at most 0.10 eV, in 174 cases, with two more k-points each way in rev-vdW-DF2. Lone atoms' formation energies then moved by a mean 0.01 eV (1% of their mean size) and at most 0.14 eV, in 171 cases. The Bader charges' grid wasn't tested.", "Our DFT code, a second code with its own datasets, differed on the energies between states and tops by a mean 0.02 eV (1% of their mean size) and at most 0.14 eV, in 122 cases, and in r²SCAN+rVV10 by a mean 0.02 eV (1% of their mean size) and at most 0.15 eV, in 122 cases. It didn't repeat the formation energies.", "On lattice sites, a larger slab moved those differences in rev-vdW-DF2 by a mean 0.11 eV (13% of their mean size) and at most 0.53 eV, in 18 cases, and the formation energies by a mean 0.09 eV (5% of their mean size) and at most 0.59 eV, in 20 cases.", "Between the atoms, a larger slab moved those differences in rev-vdW-DF2 by a mean 0.08 eV (4% of their mean size) and at most 0.37 eV, in 9 cases, and the formation energies by a mean 0.05 eV (4% of their mean size) and at most 0.20 eV, in 9 cases.", "With three times the starts, on the same potential, 1 of 119 states and 1 of 15 tops were new or over 0.05 eV lower."], "sites": [{"site_under_the_outermost_atoms_Å": 0.0, "sublattice": "A", "the_guest_lies": "in the site", "formation_energy_eV": {"rev-vdW-DF2": -0.46, "RPBE": -0.45, "BEEF-vdW": -0.45, "r²SCAN+rVV10": -0.49, "range": "0.04 eV, 9% of their mean size", "signs": "agree"}, "energy_over_that_at_5.4_Å_eV": {"rev-vdW-DF2": -0.37, "RPBE": -0.45, "BEEF-vdW": -0.49, "r²SCAN+rVV10": -0.44, "range": "0.12 eV, 27% of their mean size", "signs": "agree"}, "in_rev-vdW-DF2": {"move_off_the_site_Å": 0.09, "height_over_the_clean_face's_outermost_atoms_Å": -0.09, "nearest_neighbours_Å": {"Al": [2.59, 2.72, 2.72, 2.77, 2.77], "Ti": [2.75, 2.75]}, "bader_charge_e": -1.42, "largest_move_of_a_film_atom_Å": 0.05, "it_and_its_neighbours_Å": "Ge 0.00 0.00 -0.09; Al 0.00 0.00 -2.68; Al -2.42 -1.24 -0.03; Al 2.42 1.24 -0.03; Ti 0.19 2.50 -1.23; Ti -0.19 -2.50 -1.23; Al 2.23 -1.29 -1.13; Al -2.23 1.29 -1.13"}}, {"site_under_the_outermost_atoms_Å": 1.1, "sublattice": "B", "the_guest_lies": "in the site", "formation_energy_eV": {"rev-vdW-DF2": -0.25, "RPBE": -0.18, "BEEF-vdW": -0.17, "r²SCAN+rVV10": -0.21, "range": "0.08 eV, 40% of their mean size", "signs": "agree"}, "energy_over_that_at_4.0_Å_eV": {"rev-vdW-DF2": -0.03, "RPBE": -0.04, "BEEF-vdW": -0.08, "r²SCAN+rVV10": -0.01, "range": "0.07 eV, of values near zero", "signs": "too near zero to tell"}, "in_rev-vdW-DF2": {"move_off_the_site_Å": 0.13, "height_over_the_clean_face's_outermost_atoms_Å": -0.98, "nearest_neighbours_Å": {"Ti": [2.65, 2.65, 2.98], "Al": [2.78, 2.78, 2.78, 2.78, 3.08, 3.08, 3.08, 3.08]}, "bader_charge_e": -1.17, "largest_move_of_a_film_atom_Å": 0.08, "it_and_its_neighbours_Å": "Ge 0.00 0.00 -0.98; Ti -2.33 -1.23 -1.24; Ti 2.33 1.23 -1.24; Al 2.23 -1.33 0.00; Al 0.15 2.59 0.00; Al -2.23 1.33 0.00; Al -0.15 -2.60 0.00; Ti 0.00 0.00 -3.96; Al -0.18 -2.57 -2.67; Al -2.23 1.30 -2.67; Al 2.23 -1.30 -2.67; Al 0.18 2.57 -2.67"}}, {"site_under_the_outermost_atoms_Å": 4.0, "sublattice": "B", "the_guest_lies": "in the site", "formation_energy_eV": {"rev-vdW-DF2": -0.22, "RPBE": -0.14, "BEEF-vdW": -0.1, "r²SCAN+rVV10": -0.2, "range": "0.12 eV, 73% of their mean size", "signs": "agree"}, "in_rev-vdW-DF2": {"move_off_the_site_Å": 0.0, "height_over_the_clean_face's_outermost_atoms_Å": -3.97, "nearest_neighbours_Å": {"Ti": [2.62, 2.63, 2.64, 2.64], "Al": [2.89, 2.9, 2.9, 2.9, 2.94, 2.94, 2.94, 2.94]}, "bader_charge_e": -1.15, "largest_move_of_a_film_atom_Å": 0.09, "it_and_its_neighbours_Å": "Ge 0.00 0.00 -3.97; Ti 0.00 0.00 -1.34; Ti 0.00 0.00 -6.59; Ti -2.33 -1.23 -4.03; Ti 2.33 1.23 -4.03; Al 2.23 -1.31 -2.66; Al 0.17 2.58 -2.66; Al -2.23 1.31 -2.66; Al -0.17 -2.58 -2.66; Al -2.23 1.30 -5.37; Al -0.18 -2.57 -5.37; Al 0.18 2.57 -5.37; Al 2.23 -1.30 -5.37"}}, {"site_under_the_outermost_atoms_Å": 5.4, "sublattice": "A", "the_guest_lies": "in the site", "formation_energy_eV": {"rev-vdW-DF2": -0.09, "RPBE": 0.01, "BEEF-vdW": 0.03, "r²SCAN+rVV10": -0.05, "range": "0.12 eV, of values near zero", "signs": "too near zero to tell"}, "in_rev-vdW-DF2": {"move_off_the_site_Å": 0.01, "height_over_the_clean_face's_outermost_atoms_Å": -5.36, "nearest_neighbours_Å": {"Al": [2.71, 2.71, 2.71, 2.72, 2.94, 2.94, 2.96, 2.96], "Ti": [2.82, 2.82, 2.84, 2.84]}, "bader_charge_e": -1.45, "largest_move_of_a_film_atom_Å": 0.06, "it_and_its_neighbours_Å": "Ge 0.00 0.00 -5.36; Al 0.00 0.00 -2.65; Al -2.40 -1.27 -5.36; Al 2.40 1.27 -5.36; Al 0.00 0.00 -8.08; Ti -2.18 1.26 -6.64; Ti 2.18 -1.26 -6.64; Ti -0.18 -2.51 -4.05; Ti 0.18 2.51 -4.05; Al 0.19 2.59 -6.75; Al -0.18 -2.59 -6.75; Al -2.25 1.30 -3.95; Al 2.25 -1.30 -3.95"}}], "run_times": ["rev-vdW-DF2 single points on a crystal at several volumes in VASP, 3 runs (1 to 4 atoms): 364 to 756 s each on 16 vCPUs (AMD EPYC).", "RPBE single points on a crystal at several volumes in VASP, 3 runs (1 to 4 atoms): 19 to 60 s each on 16 vCPUs (AMD EPYC).", "BEEF-vdW single points on a crystal at several volumes in VASP, 3 runs (1 to 4 atoms): 347 to 553 s each on 16 vCPUs (AMD EPYC).", "r²SCAN+rVV10 single points on a crystal at several volumes in VASP, 3 runs (1 to 4 atoms): 100 to 242 s each on 16 vCPUs (AMD EPYC).", "a search with the learned potential PET-MAD, 5 runs (54 atoms): 29 to 51 s each on 16 vCPUs (AMD EPYC).", "rev-vdW-DF2 relaxation of a slab in VASP, with the learned potential PET-MAD choosing the steps, 6 runs (54 atoms): 550 to 1,127 s each on 16 vCPUs (AMD EPYC, Intel Xeon).", "rev-vdW-DF2 single point on a slab in VASP, with Bader's charges by critic2, 5 runs (54 atoms): 612 to 1,061 s each on 16 vCPUs (AMD EPYC, Intel Xeon).", "RPBE, BEEF-vdW and r²SCAN+rVV10 single points on a slab in VASP, 5 runs (54 atoms): 1,719 to 3,649 s each on 16 vCPUs (AMD EPYC).", "rev-vdW-DF2 test for spin in VASP, 5 runs (54 atoms): 953 to 1,531 s each on 16 vCPUs (AMD EPYC)."]}